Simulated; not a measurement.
{"formula": "Mg3MnTe4", "space_group": "P-4m2", "property": "band gap and magnetic moments under pressure", "method": {"name": "r²SCAN+rVV10, from cells of slightly less and more volume with the shape and atoms relaxed, at 0 K", "program": "dft", "known_error": "In our tests of r²SCAN on nine mostly stiff crystals without moments, the gap's dE/d ln V was on average 1.0 eV from the measured one and its dE/dP 7 meV per GPa, though a soft crystal's error per GPa can be many times that, and those tests say nothing of a magnet's slopes."}, "notes": ["The slopes leave out spin–orbit coupling, which can change them.", "The remaining notes are on the crystal's structure and ground state.", "Without a U, the gap in r²SCAN+rVV10 of a compound with moments on an open d shell can be several times too narrow.", "With spin–orbit coupling a gap in r²SCAN+rVV10 is usually too narrow, so it needn't be nearer the real one than the gap without.", "r²SCAN+rVV10 can choose the wrong magnetic order, or give one to a crystal that really has none."], "caution": "Some of these results are doubtful; see the notes after them.", "values": {"gap_slope_with_pressure_meV_per_GPa": -18.3, "gap_slope_with_log_volume_eV": 0.72, "least_direct_gap_slope_with_log_volume_eV": 0.66, "log_moment_slope_with_log_volume": 0.16, "hydrostatic_bulk_modulus_GPa": 39.6}, "structure": {"cell": {"a": 4.525, "c": 12.804}, "sites": [["Mg", "1a", 0, 0, 0], ["Mg", "2f", 0.5, 0.5, 0.2535], ["Mn", "1d", 0, 0, 0.5], ["Te", "2g", 0, 0.5, 0.1268], ["Te", "2g", 0, 0.5, 0.6194]], "relaxed_in": "r²SCAN+rVV10", "starting_structure": "a calculated one from the Materials Project"}, "ground_state": {"method": "r²SCAN+rVV10", "program": "dft", "energy_above_hull_meV_per_atom": 10, "band_gap_eV": 2.59, "band_gap_with_spin_orbit_eV": 2.38, "magnetic_order": "antiferromagnetic"}, "notes_on_the_results": {"notes": ["With 2% less and more volume (steps of 0.02 in ln V), and the shape and atoms relaxed, in the same magnetic order, the pressure changes by +0.82 and −0.76 GPa, which is a bulk modulus of 39.6 GPa. Each 1% of volume changes a by 0.34% and c by 0.32%.", "The r²SCAN+rVV10 gap changes by −16 meV when squeezed and by +13 meV when stretched, so dE/d ln V is 0.72 eV and dE/dP is −18.3 meV per GPa.", "The least direct gap changes by −15 meV when squeezed and by +11 meV when stretched, so its dE/d ln V is 0.66 eV and its dE/dP is −16.6 meV per GPa.", "The integral of the spin density's size, which is 0.60 μB per atom, changes by −0.34% when squeezed and by +0.32% when stretched, so d ln m/d ln V is 0.16.", "A slope of under 1 eV in the volume is within the method's error, so even its sign is unsure."]}, "run_times": {"this_property": ["r²SCAN+rVV10 relaxation in a fixed cell, 5 runs (16 atoms, 64 k-points, spin-polarised): from 21 s to 28 s (both of those: 3 steps) on 16 vCPUs (AMD EPYC), summing to 2.0 min.", "r²SCAN+rVV10 single point with band energies, 3 runs (16 atoms, 64 k-points, bands at 31 k-points, spin-polarised): 29 to 37 s each on 16 vCPUs (AMD EPYC), summing to 99 s.", "Together these used 59 vCPU-minutes."]}}